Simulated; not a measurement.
{"defect": "a dangling bond on N, backed by three Ga", "passivant": "S in place of the N", "place": "1.3 Å into the GaN from interface 2, the N face, (000-1), of GaN under Al₂O₃", "stack": "Al₂O₃ on GaN(0001)", "series": ["one dangling bond's passivants (at H167, a dangling bond on N, backed by three Ga) in a stack of Al₂O₃ on GaN(0001), by the passivant", "S in place of the N on the dangling bonds in a stack of Al₂O₃ on GaN(0001)", "S in place of the X (X is the site's own atom), at the dangling bond that H167 leaves in a stack of Al₂O₃ on Al₀.₂₅Ga₀.₇₅N(0001), and in stacks of the same bonding, by the channel's share of Al"], "model": "The clean cell has 285 atoms and is 11.5 × 11.5 Å in the plane. It repeats 13 Å of GaN and 11 Å of amorphous Al₂O₃, with no vacuum. The cell is a periodic stack of 13 Å of GaN(0001), at its own r²SCAN lattice in the plane, and 11 Å of amorphous Al₂O₃, of about 3.2 g/cm³. The channel's two faces have 14 Ga–O, 12 N–Al, 3 N–H and 1 Ga–H bonds. The film has just enough oxygen to close every shell. The learned potentials NEP89 and PET-MAD melted the film and cooled it over about 110 ps, with restraints that kept the faces' chosen bonds, the layers and a small dipole, and hindered its crystallising. It was chosen from several such quenches for a clean gap and a weak field in the channel, in r²SCAN. r²SCAN made and undid 24 defects in it, to let it settle, and relaxed its atoms and its period. A real interface has many local structures, and this is only one model. The disorder of so small a cell leaves a built-in field of about 0.9 V/nm in the film, in HSE06, which shifts its levels with depth. The Al₂O₃ has partly ordered, following the crystal, with its O in five planes, so it is no true glass, though its band edges are taken as the glass's.", "method": "Plane-wave PAW DFT in our DFT code, with waves that fade out about a cutoff of 510 eV and end at 561, the one k-point (¼, ¼, ¼) and 0.01 eV of Gaussian smearing. The meta-GGA r²SCAN and the screened hybrid HSE06 each relaxed all the atoms, at a fixed lattice. The learned potential PET-MAD, which knows no charge, relaxed 11 starts of the bare defect and 17 with the passivant, and proposed their forms. Rough neutral single points, and then the relaxed states' orbitals, suggested which charges could be stable with the Fermi level between about -1.5 and 4.0 eV on HSE06's scale below. No charge past ±4 was tried, nor past ±2 in a cell that differs from the clean one only by an O atom or an added H. r²SCAN relaxed the likeliest forms, and any that were built by rule, with the charge +1, 0 or −1 when bare and +2, +1 or 0 with the passivant. HSE06 relaxed the lowest of them, and further starts. Each charge's lowest state was then solved again with a free spin and a search for lower electronic states. A charge counts only if it stays at the defect, and its periodic images are removed by this study's own solution of Komsa and Pasquarello's model for layered dielectrics. The single points are only of the charges that HSE06 holds. So small a cell can't show a shallow level. A layer's band edges are calculated apart, in the same functional on a k-mesh, and lined up by the potential at its inner atoms. They are the bulk material's, and lack a thin layer's confinement, though a monolayer's are those of the lone sheet. A crystal's have r²SCAN's shift from spin–orbit coupling, which nothing else has, and a glass's lie in the tails of its bands. No energy has vibrations or temperature.", "known_errors": "Against 10 measured activation energies of H₂'s reaction with dangling bonds and of the H's loss, with zero-point terms, HSE06 was 0.35 eV off on average (16% of their size). That missed our marks, but beat predicting no change between like cases. The others' mean misses were: HISS 0.36 eV (17%), r²SCAN 0.39 eV (18%). At the Si and Ge of a channel, its barriers counted from H₂ in the gas were on average 0.33 eV too low (21%), and its energies to free an H atom 0.48 eV too high (18%). Some of the measured barriers count from H₂ dissolved in the oxide, which could move that first error by 0.1 eV (6%) either way. Those are all in Si, SiGe, SiC or SiO₂, and no other material's, passivant's or step's energy was checked. r²SCAN's anharmonic X–H stretches were on average 2.6% from 12 measured ones, some of them on free surfaces. That failed our check, as it did no better between like cases than predicting no change. Against 10 measured levels of dangling bonds at Si and SiC under SiO₂, HSE06 was 0.58 eV off on average (28% of the gap). That failed our check, as it did no better between like cases than predicting no change. On Si its +1/0 levels were on average 0.31 eV too low (28%), and its 0/−1 levels 0.13 eV too high (12%). On SiC those of a C adatom over a second-layer C, which may not be the measured centre, were 2.01 eV too high (62%). On the hollow site, which was tried afterwards, its +1/0 level was 0.43 eV too low (13%), and its 0/−1 level 0.92 eV too high (28%). Against 46 measured levels of main-group defects in bulk crystals, placed in the middle of such stacks' channels, HSE06 gave a value for 43, and was 0.13 eV off on average (7% of the gap). That missed our marks, but beat predicting no change between like cases. Against 24 measured levels of transition metals placed likewise, HSE06 was 0.18 eV off on average (13% of the gap). That passed our check. Against 9 measured levels in insulators, which are less surely assigned, HSE06 gave a value for 7, and was 0.54 eV off on average (8% of the insulator's calculated gap), mostly too low. That missed our marks, but beat predicting no change between like cases. Against 36 measured valence offsets at insulators, HSE06 was 0.73 eV off on average (36% of their size), mostly too low. That missed our marks, but beat predicting no change between like cases. HSE06's isotropic hyperfine couplings were a median of 22% from 9 measured ones. That missed our marks, but beat predicting no change between like cases. This stack's HSE06 barrier for holes from GaN into amorphous Al₂O₃, at its (0001) face, is 0.65 eV (60%) under the median of 5 laboratories' measurements, which span 1.4 eV. This stack's HSE06 barrier for holes from GaN into amorphous Al₂O₃, at its (000-1) face, is 0.56 eV (28%) under one laboratory's measurement. This stack's HSE06 barrier for electrons from GaN into amorphous Al₂O₃, at its (0001) face, is 0.40 eV (18%) under one laboratory's measurement. A 4×4 k-mesh moved r²SCAN's formation energies of seven defects by up to 0.03 eV (about 1%) in a stack on Si that is 12 Å wide, and a Si vacancy's by 0.18 eV (about 5%) in one of 11 Å. The search for forms had one round unless the method says two, and it can miss a lower one, above all in a glass. After one round, a harder search put some charge over 0.1 eV lower in r²SCAN in 18 of 70 random defects, by 0.55 eV on average (19% of those formation energies) and up to 1.3. After two, a third round did so in 8 of 50 others, by 0.47 eV on average (23% of those formation energies) and up to 1.0. A state with fewer than two unpaired electrons had our DFT code's light search for lower electronic states, and its standard one lowered none of 180 such states. In 139 defects, VASP's r²SCAN levels on the same structures differed by 0.02 eV on average (0.8% of the first layer's HSE06 gap). In 73 cases drawn at random, a wider search from another seed found a passivated form over 0.1 eV lower in r²SCAN for 21, by up to 3.44 eV (74% of its binding energy). In 69 cases, VASP's r²SCAN binding energy on the same structures differed by 0.03 eV on average (0.5%).", "notes": ["With the passivant: Other charges were tried only in r²SCAN, which gave none that HSE06 took up. This cell can't show a shallow level."], "conventions": "Edges, levels and orbitals count from each functional's own valence edge of GaN, where that layer comes nearest to the bare defect. A built-in field makes that edge vary with depth, which moves any energy that changes the charge. A binding energy is what it takes to remove the passivant, and a reaction energy is negative where passivation gives energy off. A solid element has its r²SCAN structure, a dense k-mesh, and no spin unless it's Cr, Mn, Fe, Co or Ni. An energy at an edge or at mid-gap has the Fermi level there in GaN, and each defect in its lowest held charge. Atoms keep their numbers in the clean stack, added ones follow those, and z runs across the layers. Each near atom is at its periodic image nearest the defect, so a bond may cross the cell's edge. An IAO charge is an atom's charge in our DFT code's intrinsic atomic orbitals.", "band_edges_eV": {"HSE06": {"GaN": {"valence": 0.0, "conduction": 3.21}, "amorphous Al₂O₃": {"valence": -1.45, "conduction": 3.98}}, "HISS": {"GaN": {"valence": 0.0, "conduction": 4.06}, "amorphous Al₂O₃": {"valence": -1.72, "conduction": 4.79}}, "TASK": {"GaN": {"valence": 0.0, "conduction": 3.11}, "amorphous Al₂O₃": {"valence": -1.28, "conduction": 4.83}}, "r²SCAN": {"GaN": {"valence": 0.0, "conduction": 2.36}, "amorphous Al₂O₃": {"valence": -1.18, "conduction": 3.19}}, "G₀W₀ from HSE06, in the bulk crystal, on HSE06's scale, with no like correction to the defect's levels": {"known_error": "G₀W₀'s edges aren't shown to be better than the hybrids'. It has no vertex terms or vibrations, its gap of Si is 1.41 eV, or 26% over the 1.12 measured at room temperature, and a start from r²SCAN made seven crystals' gaps 6 to 15% narrower.", "GaN": {"valence": -0.8, "conduction": 3.11}}}, "reaction_energy_at_mid-gap_eV": {"exchanging atoms with orthorhombic S₈ and N₂ molecules": {"HSE06": -1.77, "HISS": -1.85, "r²SCAN": -1.49}}, "effect on the gap of GaN": {"bare, it has a deep level in the gap; with the passivant, it is neutral across the gap": ["HSE06", "HISS", "r²SCAN"]}, "lowest_held_charges_as_the_Fermi_level_rises_through_that_gap": {"bare": {"HSE06": ["0", "−1"], "HISS": ["0", "−1"], "TASK": ["0", "−1"], "r²SCAN": ["0", "−1"]}, "passivated": {"HSE06": ["0"], "HISS": ["0"], "r²SCAN": ["0"]}}, "charge_transition_levels_eV": {"bare": {"0/−1": {"HSE06": 1.35, "HISS": 1.79, "TASK": 0.79, "r²SCAN": 0.83}}, "passivated": "No deep level was found."}, "agreement_of_the_functionals": {"all_give_the_reaction_with_the_elements_one_sign": true, "all_give_one_effect_on_the_gap": true}, "bare_at_mid-gap_in_HSE06": [{"charge": "−1", "net_spin_moment_mu_B": 0, "atoms": [{"atom": "N4", "bonds_angstrom": {"Ga19": 1.86, "Ga22": 1.861, "Ga18": 1.862}, "bond_angles_degrees": [112.7, 112.9, 113.1], "iao_charge": -0.92, "iao_charge_in_the_clean_stack": -0.82}], "largest_move_of_a_host_atom_angstrom": {"within 5 Å": 0.09, "beyond": 0.07}, "localised_orbitals": [{"eV": 0.82, "spin": "both", "filling": 1.0, "share_on_the_near_atoms": 0.91, "largest_shares": {"N4": 0.63}}], "included_correction_for_periodic_images_eV": 0.11}], "passivated_in_HSE06": [{"charge": "0", "net_spin_moment_mu_B": 0, "atoms": [{"atom": "S286", "bonds_angstrom": {"Ga22": 2.254, "Ga18": 2.255, "Ga19": 2.262}, "bond_angles_degrees": [100.0, 100.1, 100.6], "iao_charge": -0.18}], "new_bonds_angstrom": {"Ga18–S286": 2.26, "Ga19–S286": 2.26, "Ga22–S286": 2.25}, "largest_move_of_a_host_atom_angstrom": {"within 5 Å": 0.13, "beyond": 0.05}, "included_correction_for_periodic_images_eV": 0.0, "near_atoms_angstrom": {"S286": [0.0, 0.0, 0.0], "Ga22": [1.92, 0.55, 1.05], "Ga18": [-0.49, -1.94, 1.04], "Ga19": [-1.44, 1.39, 1.05], "O264": [-2.18, -0.4, -1.95], "O242": [0.68, 2.08, -2.02], "O245": [1.73, -1.59, -2.17], "N3": [0.85, -3.1, 0.3], "N5": [-0.91, 3.09, 0.26], "N8": [3.11, -0.8, 0.39], "N13": [-2.24, -2.3, 0.35], "N9": [2.24, 2.35, 0.4], "N14": [-3.17, 0.79, 0.51], "Al226": [-2.25, -2.17, -1.53], "N37": [1.76, 0.51, 2.97], "N33": [-0.47, -1.8, 2.96], "N34": [-1.35, 1.29, 2.98]}}], "charges_tried_and_not_held_with_the_passivant": {"r²SCAN": {"+2": "a hole lay in the stack's own filled states, wholly or in part", "+1": "a hole lay in the stack's own filled states, wholly or in part"}}, "run_times": ["r²SCAN relaxation in our DFT code, 15 runs (284 to 285 atoms): 73 to 826 s each on 16 vCPUs (AMD EPYC, Intel Xeon).", "search of the defect's forms with the learned potential PET-MAD, 2 runs (284 atoms): 129 to 149 s each on 16 vCPUs (Intel Xeon).", "r²SCAN single point with a search for lower states in our DFT code, 4 runs (284 to 285 atoms): 127 to 294 s each on 16 vCPUs (AMD EPYC).", "r²SCAN rough single points on the proposed forms in our DFT code, 3 runs (284 atoms): 70 to 202 s each on 16 vCPUs (AMD EPYC, Intel Xeon).", "HSE06 relaxation in our DFT code, 4 runs (284 to 285 atoms): 340 to 743 s each on 16 vCPUs (AMD EPYC).", "HSE06 single point with a search for lower states in our DFT code, 2 runs (284 to 285 atoms): 611 to 2,101 s each on 32 vCPUs (AMD EPYC, Intel Xeon).", "HSE06 relaxation in our DFT code (284 atoms): 369 s on 32 vCPUs (AMD EPYC).", "HSE06 single point with a search for lower states in our DFT code, 3 runs (284 atoms): 36 to 45 s each on one H200.", "HISS single point with a search for lower states in our DFT code, 2 runs (284 atoms): 52 to 55 s each on one H200.", "HISS single point with a search for lower states in our DFT code, 2 runs (284 to 285 atoms): 607 to 768 s each on 32 vCPUs (AMD EPYC).", "TASK single point with a search for lower states in our DFT code, 3 runs (284 to 285 atoms): 132 to 219 s each on 16 vCPUs (AMD EPYC)."]}